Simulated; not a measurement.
{"formula": "YPdAl3", "space_group": "Pnma", "property": "Bader charges", "method": {"name": "r²SCAN, with Bader's analysis of the density", "program": "our DFT code", "known_error": "In our tests on over 100 crystals, our DFT code's and VASP's mean charges of an element differed by 0.01 e in the median, and by about 0.3 e at most, in perchlorates, where our DFT code's match a calculation with all the electrons."}, "notes": ["Sites are numbered by element in the order of the structure's list, and are given only where an element's atoms differ by 0.05 e or more.", "A Bader charge is not an oxidation state: in a salt it's usually smaller, and in an alloy it also counts how the atoms share the space.", "Our own script averages the atoms' charges, and gives any maximum of the density on a bond between two like atoms of a non-metal or metalloid to those atoms.", "Electrons between the atoms, as in an electride, count as an atom's unless the density has a maximum there."], "structure": {"cell": {"a": 8.307, "b": 4.167, "c": 10.842}, "sites": [["Y", "4c", 0.1851, 0.25, 0.0112], ["Pd", "4c", 0.1043, 0.25, 0.3581], ["Al", "4c", 0.0626, 0.25, 0.5892], ["Al", "4c", 0.3576, 0.25, 0.7175], ["Al", "4c", 0.3874, 0.25, 0.2921]], "relaxed_in": "r²SCAN", "starting_structure": "a calculated one from the Alexandria database"}, "values": {"mean_charges_e": {"Y": 1.52, "Pd": -3.71, "Al": 0.73}, "charges_of_unlike_sites_e": {"Al1": 1.09, "Al2": 0.33, "Al3": 0.76}, "mean_basin_volumes_Å3": {"Y": 17.2, "Pd": 32.8, "Al": 14.6}}, "ground_state": {"method": "r²SCAN", "program": "our DFT code", "energy_above_hull_meV_per_atom": 43, "magnetic_order": "none"}, "run_times": {"this_property": ["Our DFT code, r²SCAN single point with Bader charges (20 atoms, 240 k-points): 22 s on 16 vCPUs (AMD EPYC)."]}}